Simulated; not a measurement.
{"material": "amorphous Zr₄₇Y₂₈La₁₈Hf₇ oxide", "family": "amorphous high-κ oxides", "design": {"base": "Zr", "second": "Y", "second_percent": 28, "third": "La", "third_percent": 18, "fourth": "Hf", "fourth_percent": 7, "nitrogen": 0}, "nominal_atomic_percent": {"Hf": 2.53, "La": 6.5, "O": 63.9, "Y": 10.11, "Zr": 16.97}, "method": "One cell of this glass, which learned potentials quenched from the melt and DFT then relaxed. One cell's values scatter about the glass's. Springs kept the hot anions from pairing. So fast a quench leaves more disorder than a real glass has, and the composition may really crystallise or unmix. VASP then calculated the cells in r²SCAN+rVV10 at one k-point, without spin. A cell counts as relaxed if no force is over 0.15 eV/Å. A learned potential proposes how the ions follow a strain or a field, and directions in which it slides are pinned. That can leave one cell's modulus a fifth too high. The moduli are Voigt's averages, an upper bound. Neighbours are counted within 1.32 times the cation's usual distance to its three nearest anions, and their means are over the cations. The mean bond length averages each kind of bond's median. The formation energy is from the elements' crystals and molecules, whose runs had their own cutoff and k-meshes, with no correction. The electrons' responses are plain r²SCAN's. The spectrum is of independent electrons on a finer mesh, with the empty bands raised by HSE06's shift. Tauc's line is fitted where α is 30,000 to 200,000 per cm, and no gap is given where it ends well below the cells' lowest transitions. The index is at 633 nm, from ε∞ in a finite field, with that spectrum's dispersion.", "check_against_measurements": {"summary": "Against measurements on dense films and bulk glasses of oxides and oxynitrides, this method's mean error, and its root-mean-square error in a change, were: density 1% low and 5% (45 cases); Young's modulus 18% low and 21% (29 cases); index 1% high and 3% (34 cases); dielectric constant κ 3% low and 37% (76 cases); Tauc gap 13% low and 23% (31 cases, and 1 with no value). Over amorphous materials of all sorts, they were 1% high and 2% for 50 bond lengths, and 1% high and 13% for 53 coordination numbers. No formation energy or thermal conductivity was compared.", "properties": {"density": {"bar": "met", "least_change_taken_as_resolved": "12%"}, "Young's modulus": {"bar": "missed, with an error in a change of 21% (23% among films), against a bar of 11% and 64% for predicting no change", "least_change_taken_as_resolved": "26%"}, "refractive index": {"bar": "missed, with an error in a change of 4.1% among films, against a bar of 3.5% and 19% for predicting no change", "least_change_taken_as_resolved": "7%"}, "dielectric constant κ": {"bar": "missed, with an error in a change of 37% (45% among films), against a bar of 15% and 90% for predicting no change", "least_change_taken_as_resolved": "57%"}, "Tauc gap": {"bar": "missed, with an error in a change of 23%, against a bar of 9% and 39% for predicting no change", "least_change_taken_as_resolved": "26%"}, "mean bond length": {"bar": "missed, with an error in a change of 2.7% among films, against a bar of 2% and 22% for predicting no change", "least_change_taken_as_resolved": "4%"}, "mean coordination number": {"bar": "missed, with an error in a change of 13% (15% among films), against a bar of 10% and 69% for predicting no change", "least_change_taken_as_resolved": "17%"}}}, "known_limit": "In the comparison with measurements, five of nine films with much La or Zr had a calculated κ of 1.6 to 1.8 times the measured one, though two of LaLuO₃ had a third too little. So a rise in κ that comes from adding either may not be real.", "atoms_in_the_cell": {"Hf": 2, "La": 7, "O": 62, "Y": 9, "Zr": 17}, "density_g_per_cm3": 5.676, "youngs_modulus_gpa": 114.435, "mean_coordination": 6.257, "mean_bond_length_angstrom": 2.228, "formation_energy_ev_per_atom": -3.739, "static_dielectric_constant": 20.505, "refractive_index": 2.077, "tauc_gap_ev": 5.313, "bulk_modulus_gpa": 83.228, "shear_modulus_gpa": 45.024, "electronic_dielectric_constant": 4.18, "hse06_gap_between_levels_at_gamma_ev": 5.077, "failures": [], "structure_from_the_learned_potential": {"cubic_cell_side_angstrom": 11.098, "positions_angstrom": {"Hf": [[0.41, 3.338, 7.68], [9.311, 0.482, 4.539]], "La": [[8.814, 3.745, 9.99], [9.868, 8.757, 2.658], [1.488, 8.065, 10.679], [2.302, 3.777, 10.264], [5.061, 9.021, 9.4], [7.74, 2.712, 2.248], [5.501, 1.92, 9.616]], "O": [[9.993, 3.401, 6.281], [1.677, 1.627, 0.316], [6.07, 7.955, 7.376], [6.259, 5.878, 1.528], [9.936, 10.51, 9.103], [6.578, 8.268, 2.269], [10.798, 10.85, 3.287], [9.311, 8.367, 7.122], [6.885, 9.493, 10.641], [8.343, 9.845, 4.377], [3.201, 7.402, 9.043], [3.669, 8.91, 0.533], [4.953, 2.528, 5.179], [0.169, 5.312, 3.311], [0.24, 7.369, 1.305], [0.565, 7.819, 8.369], [4.343, 0.925, 7.655], [5.863, 10.086, 5.357], [1.59, 2.785, 2.914], [0.322, 8.372, 4.28], [10.19, 2.046, 8.735], [1.414, 2.299, 6.105], [2.482, 6.752, 3.011], [5.063, 6.255, 3.992], [7.696, 4.417, 3.861], [4.77, 0.52, 2.117], [4.266, 0.071, 10.234], [7.868, 0.211, 1.958], [4.211, 3.093, 0.046], [1.654, 1.99, 8.713], [2.37, 4.772, 4.781], [10.021, 2.147, 3.44], [1.467, 10.549, 8.527], [9.3, 9.003, 0.46], [7.802, 1.162, 9.942], [10.223, 0.862, 0.469], [8.002, 5.234, 7.95], [2.147, 0.196, 2.603], [2.494, 7.817, 5.801], [6.137, 4.798, 6.144], [7.07, 2.101, 7.43], [6.823, 3.465, 0.143], [4.122, 3.892, 3.024], [9.642, 0.023, 6.461], [6.051, 6.673, 9.987], [3.433, 0.321, 5.26], [5.191, 4.371, 9.044], [4.159, 6.046, 6.702], [7.562, 1.491, 4.762], [1.04, 4.668, 0.844], [4.115, 9.013, 3.58], [1.329, 10.241, 0.108], [0.364, 5.902, 6.397], [1.09, 10.446, 6.088], [9.258, 6.11, 10.627], [3.545, 5.653, 0.769], [7.178, 7.502, 5.019], [9.423, 3.747, 1.115], [7.059, 10.593, 7.569], [8.819, 6.64, 2.31], [10.804, 4.639, 9.023], [2.111, 4.577, 8.029]], "Y": [[3.579, 1.763, 3.489], [7.624, 7.47, 0.317], [6.206, 10.187, 3.118], [4.744, 7.913, 5.44], [2.082, 9.794, 4.258], [0.292, 3.515, 4.56], [4.389, 7.424, 2.047], [9.922, 6.391, 8.056], [7.838, 3.576, 5.93]], "Zr": [[2.382, 4.826, 2.409], [0.41, 1.263, 2.054], [8.444, 10.729, 0.118], [7.623, 9.052, 6.251], [7.124, 6.29, 3.403], [5.334, 4.874, 0.009], [10.999, 9.603, 7.507], [0.529, 0.642, 9.964], [2.318, 6.499, 7.521], [4.425, 4.57, 5.019], [8.579, 0.787, 8.095], [5.673, 0.862, 6.179], [10.346, 5.604, 1.293], [3.257, 10.897, 0.79], [2.34, 0.739, 6.999], [1.139, 6.643, 4.615], [6.016, 5.829, 7.926]]}}, "structure_relaxed_by_dft": {"cubic_cell_side_angstrom": 11.098, "positions_angstrom": {"Hf": [[0.397, 3.328, 7.676], [9.305, 0.48, 4.534]], "La": [[8.809, 3.743, 9.98], [9.861, 8.756, 2.674], [1.504, 8.066, 10.689], [2.304, 3.792, 10.261], [5.074, 9.05, 9.386], [7.766, 2.711, 2.234], [5.506, 1.931, 9.603]], "O": [[9.971, 3.394, 6.282], [1.664, 1.643, 0.309], [6.071, 7.951, 7.37], [6.255, 5.882, 1.528], [9.923, 10.506, 9.104], [6.588, 8.261, 2.279], [10.8, 10.852, 3.297], [9.313, 8.355, 7.13], [6.889, 9.488, 10.639], [8.34, 9.844, 4.37], [3.221, 7.409, 9.036], [3.679, 8.92, 0.535], [4.949, 2.543, 5.214], [0.17, 5.322, 3.304], [0.243, 7.388, 1.318], [0.572, 7.806, 8.384], [4.338, 0.878, 7.666], [5.865, 10.066, 5.354], [1.582, 2.801, 2.907], [0.32, 8.376, 4.298], [10.184, 2.037, 8.727], [1.408, 2.307, 6.095], [2.483, 6.764, 3.011], [5.059, 6.261, 3.984], [7.701, 4.396, 3.85], [4.769, 0.525, 2.139], [4.276, 0.082, 10.242], [7.878, 0.21, 1.956], [4.219, 3.094, 0.053], [1.651, 1.993, 8.708], [2.366, 4.776, 4.761], [10.015, 2.146, 3.436], [1.464, 10.544, 8.539], [9.296, 9.001, 0.473], [7.791, 1.168, 9.94], [10.215, 0.862, 0.46], [7.991, 5.213, 7.977], [2.144, 0.213, 2.605], [2.501, 7.821, 5.804], [6.165, 4.855, 6.117], [7.061, 2.089, 7.428], [6.824, 3.467, 0.149], [4.132, 3.89, 3.033], [9.629, 0.012, 6.454], [6.058, 6.668, 9.986], [3.445, 0.321, 5.259], [5.169, 4.363, 9.036], [4.157, 6.035, 6.698], [7.533, 1.462, 4.757], [1.053, 4.711, 0.824], [4.12, 9.018, 3.577], [1.33, 10.246, 0.124], [0.36, 5.884, 6.39], [1.095, 10.445, 6.097], [9.273, 6.117, 10.614], [3.554, 5.655, 0.775], [7.195, 7.498, 5.008], [9.455, 3.746, 1.099], [7.045, 10.581, 7.576], [8.821, 6.63, 2.307], [10.815, 4.626, 9.031], [2.104, 4.585, 8.034]], "Y": [[3.571, 1.771, 3.498], [7.628, 7.468, 0.321], [6.213, 10.19, 3.114], [4.749, 7.912, 5.431], [2.084, 9.797, 4.258], [0.275, 3.53, 4.561], [4.393, 7.427, 2.045], [9.914, 6.38, 8.072], [7.813, 3.558, 5.919]], "Zr": [[2.383, 4.832, 2.417], [0.404, 1.27, 2.047], [8.45, 10.728, 0.114], [7.626, 9.046, 6.246], [7.122, 6.279, 3.406], [5.335, 4.878, 0.005], [11.0, 9.59, 7.513], [0.53, 0.649, 9.963], [2.32, 6.508, 7.521], [4.43, 4.569, 5.027], [8.574, 0.776, 8.097], [5.666, 0.838, 6.179], [10.355, 5.616, 1.285], [3.261, 10.901, 0.796], [2.339, 0.744, 7.007], [1.141, 6.644, 4.618], [6.005, 5.833, 7.928]]}}, "run_times": ["melt and quench on the learned potential PET-MAD-S 1.6 (with VASP's single points, to correct its pressure), 6 runs (97 to 102 atoms): 6,697 to 12,566 s each on 4 vCPUs (AMD EPYC).", "r²SCAN+rVV10 relaxation in VASP, 6 runs (97 to 102 atoms): 419 to 1,106 s each on 16 vCPUs (AMD EPYC, Intel Xeon).", "r²SCAN response to a field in VASP, 4 runs (97 to 102 atoms): 1,887 to 3,678 s each on 16 vCPUs (AMD EPYC, Intel Xeon).", "r²SCAN+rVV10 force constants in VASP, 4 runs (97 to 102 atoms): 744 to 1,149 s each on 16 vCPUs (AMD EPYC).", "r²SCAN+rVV10 elastic constants in VASP, 6 runs (97 to 102 atoms): 1,375 to 1,992 s each on 16 vCPUs (AMD EPYC, Intel Xeon).", "HSE06 levels in VASP, 4 runs (97 to 102 atoms): 373 to 691 s each on 16 vCPUs (AMD EPYC, Intel Xeon).", "r²SCAN optical spectrum in VASP, 4 runs (97 to 102 atoms): 933 to 1,239 s each on 16 vCPUs (AMD EPYC)."]}